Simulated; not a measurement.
{"formula": "La3As2Te", "space_group": "Immm", "property": "relaxed structure and formation energy", "method": {"name": "r²SCAN+rVV10", "program": "dft"}, "notes": ["A learned potential took the relaxation's first steps, and DFT finished it. No distortion of lower symmetry was looked for, except any that an order of spins or orbitals brings, so the crystal may be unstable against one.", "The values with spin–orbit coupling rest on a further run, with no atom moved. All the others leave it out.", "The hull is built from a list of measured and predicted phases of these elements, in the same method. Most of those were relaxed by a learned potential and then loosely by DFT, which in a few left the potential's cell as it was.", "The states at the Fermi level are averaged over about 0.1 eV.", "A label such as La1 counts that element's sites, in the structure's order.", "The formation energy is relative to double hcp La, grey As and trigonal Te."], "values": {"formation_energy_eV_per_atom": -1.876, "energy_above_hull_meV_per_atom": 20, "cohesive_energy_eV_per_atom": 5.43, "band_gap_eV": 0.0, "states_at_fermi_level_per_eV_per_atom": 0.33, "unenhanced_sommerfeld_coefficient_mJ_per_K2_per_mol_of_atoms": 0.77, "density_g_per_cm3": 6.24, "volume_Å3_per_atom": 30.78, "magnetic_order": "none", "formation_energy_with_spin_orbit_eV_per_atom": -1.876, "band_gap_with_spin_orbit_eV": 0.0, "states_at_fermi_level_with_spin_orbit_per_eV_per_atom": 0.33, "dimensions_of_bonding": 3, "is_polar": false, "nearest_neighbours_Å": {"La–As": 3.03, "La–Te": 3.14}, "neighbours": {"La1": "4 As at 3.10 Å and 2 Te at 3.14 Å [LaAs₄Te₂ octahedron]", "La2": "4 As (2 at 3.03 and 2 at 3.15 Å) and 2 Te at 3.26 Å [LaAs₄Te₂ octahedron, angles 85 to 93°]", "As": "6 La (2 at 3.03, 2 at 3.10 and 2 at 3.15 Å)", "Te": "6 La (2 at 3.14 and 4 at 3.26 Å)"}, "lowest_mixture_of_other_formulas": [{"formula": "La5As4Te", "space_group": "C2/m", "share_of_atoms": 0.556, "formation_energy_eV_per_atom": -1.876, "structure_is_by_analogy": true}, {"formula": "La2AsTe", "space_group": "R-3m", "share_of_atoms": 0.444, "formation_energy_eV_per_atom": -1.906, "structure_is_from": "Alexandria"}], "energy_above_that_mixture_meV_per_atom": 13}, "structure": {"cell": {"a": 4.405, "b": 6.282, "c": 13.349}, "sites": [["La", "2a", 0, 0, 0], ["La", "4i", 0, 0, 0.3198], ["As", "4j", 0.5, 0, 0.1636], ["Te", "2d", 0.5, 0, 0.5]], "relaxed_in": "r²SCAN+rVV10", "before_relaxation": {"source": "a guess, made by putting other elements into a known structure and scaling its cell", "space_group": "Immm", "cell": {"a": 4.454, "b": 6.298, "c": 13.351}, "sites": [["La", "2a", 0, 0, 0], ["La", "4i", 0, 0, 0.329], ["As", "4j", 0.5, 0, 0.1658], ["Te", "2d", 0.5, 0, 0.5]]}}, "notes_on_the_results": {"notes": ["Through its 4 As and 2 Te, each La shares edges with 12 La, and corners with 6 La (La–As/Te–La 172 to 180°).", "The crystal lies 20 meV per atom above another structure of this formula, one from OQMD in space group P-3m1. That structure has a formation energy of −1.896 eV per atom and 30.8 Å³ per atom, and is listed with 6 atoms in its primitive cell. On its own mesh of k-points, that structure's gap is zero in r²SCAN+rVV10.", "No lower state came from starting with parallel spins. The first, coarse run had moments, which died in the relaxation."], "on_the_method": {"known_error": "On compounds with a large volume per atom in our tests, it missed measured formation enthalpies by 0.06 eV per atom and volumes by 1.7% on average. Its competing phases and elements may have used any of our builds. Put on one zero, their energies agreed within 0.13 meV per atom in nine of ten, but about one magnetic run in fifty ended in another state."}}, "run_times": {"relaxation_and_ground_state": ["The learned potential PET-MAD, first guess at the structure, which DFT may not use (6 atoms): 13 s on 4 vCPUs (AMD EPYC).", "r²SCAN+rVV10 single point, 5 runs (6 atoms): from 9 s to 23 s (both of those: 200 k-points, spin-polarised, light settings) on 4 vCPUs, summing to 78 s.", "r²SCAN+rVV10 relaxation (6 atoms, 192 k-points, spin-polarised, 4 steps): 8 s on 16 vCPUs (Intel Xeon).", "r²SCAN+rVV10 single point with band energies (6 atoms, 243 k-points, bands at 220 k-points): 15 s on 16 vCPUs (Intel Xeon).", "r²SCAN+rVV10 single point with density of states (6 atoms, 135 k-points, 1,080-point k-mesh for the density of states): 14 s on 16 vCPUs (Intel Xeon).", "r²SCAN+rVV10+SOC single point with density of states (6 atoms, 135 k-points, 1,080-point k-mesh for the density of states): 23 s on 16 vCPUs (Intel Xeon).", "Together these used 22 vCPU-minutes."]}}